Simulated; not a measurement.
{"formula": "HfO2", "space_group": "Pca2_1", "property": "a dopant's or impurity's charge states, levels and formation energy", "of": {"defect": "C on O's site", "site": ["O", "4a", 0.2322, 0.9611, 0.75]}, "series": ["Guests on O's site in HfO2 (Pca2_1)", "C on O's site in different crystals"], "results": {"r²SCAN": {"method": {"name": "r²SCAN supercell at one k-point, searched from several starting structures in PBEsol, corrected for its size, and set against HSE06's band edges, with the energies of the states that are stable or nearly so from a larger supercell of 192 atoms", "program": "VASP 6.6.1 for the supercells and the alignment of the band edges, and our DFT code for the host's permittivities, gap in HSE06 and competing phases, with our own scripts for the search, the relaxations and the size correction", "known_error": "As it's run here, against 16 measured levels of s and p elements on a site (12 in Si or Ge), this method was 0.09 eV off on average, or 7% of the gap (34% at worst), where guessing mid-gap is 31% off. That passed our mark. It gave no value for 2 more. The tests of the method as it's run here weren't blind: the calculation, and our rules for which values count, were refined after results on those cases had been seen, though nothing was fitted to them. Formation energies were checked only for 8 interstitial 3d metals in Si, and were 0.43 eV (16%) from measured ones on average, and mostly too low.", "formation_energies": "They are VASP's, all lowered by 0.08 eV, which is our DFT code's difference from it on single points at a charge of −1, each with its own elements. That is because VASP's PAW files here are lighter. At a charge of +6 the shifted energy still lies about 0.33 eV above our DFT code's."}, "values": {"host_band_gap_in_HSE06_eV": 6.08, "stable_charges": null, "transition_levels": [{"charges": "+6/+4", "above_valence_band_eV": 2.04, "below_conduction_band_eV": 4.05}, {"charges": "+4/+3", "above_valence_band_eV": 2.61, "below_conduction_band_eV": 3.47}, {"charges": "+3/+2", "above_valence_band_eV": null, "below_conduction_band_eV": null}, {"charges": "+2/+1", "above_valence_band_eV": null, "below_conduction_band_eV": null}, {"charges": "+1/0", "above_valence_band_eV": null, "below_conduction_band_eV": null}, {"charges": "0/-1", "above_valence_band_eV": null, "below_conduction_band_eV": null}, {"charges": "-1/-2", "above_valence_band_eV": 3.09, "below_conduction_band_eV": 3.0}], "formation_energy_with_fermi_level_at_valence_band_top_eV": {"+6": -10.46, "+5": -7.82, "+4": -6.38, "+3": -3.77, "+2": null, "+1": 1.71, "0": null, "-1": 7.54, "-2": 10.63}, "formation_energy_with_fermi_level_in_mid_gap_eV": null, "growth_for_these_energies": {"favours_the_defect": "most", "chemical_potentials_from_elements_at_0_K_eV": {"C": 0.0, "O": -4.59}, "in_equilibrium_with": ["elemental C", "solid HfC from the Materials Project"]}, "unpaired_electrons": {"+6": 0, "+4": 0, "+3": 1, "+2": 0, "+1": 1, "0": 0, "-1": 1, "-2": 0}}, "bader_charges": {"method": "Bader's partition of r²SCAN's density in our DFT code, on VASP's structures and spins, in units of e. They are usually much smaller than formal charges.", "by_the_cell's_charge": {"+6": {"guest": 2.09, "atom_that_it_replaces": -1.38, "nearest_neighbours": [{"element": "O", "count": 4, "mean_charge": -1.26, "in_the_perfect_crystal": -1.37}]}, "+4": {"guest": 0.98, "atom_that_it_replaces": -1.38, "nearest_neighbours": [{"element": "O", "count": 3, "mean_charge": -1.25, "in_the_perfect_crystal": -1.37}]}, "+3": {"guest": 0.48, "atom_that_it_replaces": -1.38, "nearest_neighbours": [{"element": "O", "count": 2, "mean_charge": -1.27, "in_the_perfect_crystal": -1.36}]}, "+1": {"guest": -0.62, "atom_that_it_replaces": -1.38, "nearest_neighbours": [{"element": "O", "count": 1, "mean_charge": -1.23, "in_the_perfect_crystal": -1.38}]}, "−1": {"guest": -1.57, "atom_that_it_replaces": -1.38, "nearest_neighbours": [{"element": "Hf", "count": 4, "mean_charge": 2.62, "in_the_perfect_crystal": 2.74}, {"element": "O", "count": 2, "mean_charge": -1.36, "in_the_perfect_crystal": -1.38}]}, "−2": {"guest": -1.9, "atom_that_it_replaces": -1.38, "nearest_neighbours": [{"element": "Hf", "count": 4, "mean_charge": 2.58, "in_the_perfect_crystal": 2.74}]}}}, "second_code": {"method": "Our DFT code repeated the stable states in r²SCAN as single points on VASP's structures and spins, with its own PAW files and its own energies of the elements. It then searched each for a lower electronic state, with the spin free and the atoms held. The structures, the band edges, any change in a larger supercell and any hydrogen-like estimate are taken from the first calculation, so those aren't checked.", "levels_above_valence_band": {"(+6/+4)": {"VASP_eV": 2.04, "dft_eV": 2.12, "difference_as_percent_of_the_gap": 1.4}, "(+4/+3)": {"VASP_eV": 2.61, "dft_eV": 2.64, "difference_as_percent_of_the_gap": 0.5}, "(−1/−2)": {"VASP_eV": 3.09, "dft_eV": 3.09, "difference_as_percent_of_the_gap": 0.1}}, "search_by_charge": {"+6": "It found no state more than 0.05 eV lower.", "+4": "It found no state more than 0.05 eV lower.", "+3": "It found no state more than 0.05 eV lower.", "+1": "It found no state more than 0.05 eV lower.", "−1": "It found no state more than 0.05 eV lower.", "−2": "It found no state more than 0.05 eV lower."}}, "g0w0": {"method": "Our DFT code ran G₀W₀ from r²SCAN, without spin–orbit coupling, on the host's own cell, with a k-mesh of 3×3×3, and on the defect's closed shells, with the supercell's 96 sites and one k-point. A closed shell's quasiparticle gives the level with the atoms held, and our own code corrects that for the cell's size, taking its charge as a point. VASP's energy of the relaxation that follows is added where an electron leaves, and subtracted where one arrives. A level that takes several electrons at once is the mean of its steps. These levels weren't converged in the cell's size or checked against measurements, and a d or f level can depend strongly on the functional from which G₀W₀ starts.", "host's_gap_eV": 6.45, "levels": {"(+6/+4)": {"r²SCAN's_level_as_percent_of_HSE06's_gap": 33, "G₀W₀'s_level_above_its_valence_band_eV": 2.21, "as_percent_of_its_gap": 34, "steps": [{"from_charge": 6, "to_charge": 5, "G₀W₀'s_level_with_the_atoms_held_eV": 5.28, "r²SCAN's_relaxation_energy_eV": 2.45, "change_in_a_larger_supercell_eV": 0.17}, {"from_charge": 4, "to_charge": 5, "G₀W₀'s_level_with_the_atoms_held_eV": 0.23, "r²SCAN's_relaxation_energy_eV": 1.37, "change_in_a_larger_supercell_eV": -0.18}]}, "(−1/−2)": {"r²SCAN's_level_as_percent_of_HSE06's_gap": 51, "G₀W₀'s_level_above_its_valence_band_eV": 3.2, "as_percent_of_its_gap": 50, "steps": [{"from_charge": -2, "to_charge": -1, "G₀W₀'s_level_with_the_atoms_held_eV": 2.25, "r²SCAN's_relaxation_energy_eV": 0.93, "change_in_a_larger_supercell_eV": 0.01}]}}}}, "HSE06": {"method": {"name": "HSE06 supercell at one k-point, with the atoms relaxed from where r²SCAN left them after a search in PBEsol, and corrected for its size, with r²SCAN's changes of energy in a larger supercell of 192 atoms", "program": "Our DFT code, after the semilocal runs in VASP 6.6.1, with our own scripts for the search, the relaxations and the size correction", "known_error": "As it's run here, against 18 measured levels of s and p elements on a site (13 in Si or Ge), this method was 0.08 eV off on average, or 9% of the gap (36% at worst), and mostly too high, where guessing mid-gap is 32% off. That passed our mark. The tests of the method as it's run here weren't blind: the calculation, and our rules for which values count, were refined after results on those cases had been seen, though nothing was fitted to them."}, "values": {"host_band_gap_eV": 6.09, "stable_charges": null, "transition_levels": [{"charges": "+6/+4", "above_valence_band_eV": 2.29, "below_conduction_band_eV": 3.81}, {"charges": "+4/+3", "above_valence_band_eV": 2.9, "below_conduction_band_eV": 3.19}, {"charges": "+3/+1", "above_valence_band_eV": null, "below_conduction_band_eV": null}, {"charges": "+1/-1", "above_valence_band_eV": null, "below_conduction_band_eV": null}, {"charges": "-1/-2", "above_valence_band_eV": 3.1, "below_conduction_band_eV": 3.0}]}}, "DD-RSH-CAM": {"method": {"name": "DD-RSH-CAM supercell at one k-point, with the atoms relaxed from where r²SCAN left them after a search in PBEsol, and corrected for its size, with r²SCAN's changes of energy in a larger supercell of 192 atoms", "program": "Our DFT code, after the semilocal runs in VASP 6.6.1, with our own scripts for the search, the relaxations and the size correction", "known_error": "As it's run here, against 16 measured levels of s and p elements on a site (13 in Si or Ge), this method was 0.10 eV off on average, or 10% of the gap (42% at worst), and mostly too high, where guessing mid-gap is 31% off. That passed our mark. It gave no value for 2 more. The tests of the method as it's run here weren't blind: the calculation, and our rules for which values count, were refined after results on those cases had been seen, though nothing was fitted to them."}, "values": {"host_band_gap_eV": 7.12, "stable_charges": null, "transition_levels": [{"charges": "+6/+4", "above_valence_band_eV": 3.09, "below_conduction_band_eV": 4.03}, {"charges": "+4/+3", "above_valence_band_eV": 3.6, "below_conduction_band_eV": 3.52}, {"charges": "+3/+1", "above_valence_band_eV": null, "below_conduction_band_eV": null}, {"charges": "+1/-1", "above_valence_band_eV": null, "below_conduction_band_eV": null}, {"charges": "-1/-2", "above_valence_band_eV": 3.8, "below_conduction_band_eV": 3.32}], "capture_of_a_carrier": {"charge_before": 3, "captures": "hole", "zero_phonon_line_eV": 3.6, "relaxation_energy_eV": 2.12, "mean_phonon_energy_meV": null, "huang_rhys_factor": null, "classical_barrier_to_nonradiative_capture_eV": null, "emission_peak_if_radiative_eV": 1.49, "emission_width_at_300_K_eV": null}}}}, "explaining_quantities": {"about": "These are for the first supercell, and the charges that came out stable, except those whose energy is only an estimate. Each functional relaxes from the last one's structure, and stops once it's predicted to gain under 8 meV more (16 in r²SCAN, after its first step), so distances may be a few hundredths of an Å off its own minimum, or still the last one's. One k-point can split bonds that should be equal, by as much as 6% for a soft centre in a narrow gap, and so a splitting of that size doesn't show a real distortion. A guest's move off its site may be false too. Orbitals are Kohn–Sham ones at the supercell's one k-point, which misses the band edges, and count from that functional's own valence-band top with no correction for the cell's charge, so they aren't transition levels. The nearest atoms needn't all be bonded.", "host_band_edges_on_r²SCAN's_structure_with_the_mean_potentials_aligned": {"r²SCAN": {"valence_band_top_eV": 0.0, "conduction_band_bottom_eV": 4.9}, "HSE06": {"valence_band_top_eV": -0.73, "conduction_band_bottom_eV": 5.36}}, "host_static_permittivity_in_r²SCAN_principal_values": [19.2, 22.0, 23.7], "r²SCAN": {"moments_and_shares": "within VASP's atomic spheres", "nearest_atoms_of_the_replaced_atom_Å": {"Hf": [2.11, 2.13, 2.23, 2.26], "O": [2.53, 2.54, 2.54]}, "by_charge": {"+6": {"is_settled": false, "nearest_atoms_Å": {"O": [1.38, 1.39, 1.4, 1.42, 2.66], "Hf": [2.69]}, "guest_off_its_site_Å": 1.87, "largest_move_of_a_host_atom_Å": 1.03, "the_cell's_moment_μB": 0, "highest_filled_orbital": {"eV": -0.16, "percent_on_the_guest": 0}, "lowest_empty_orbital": {"eV": 4.65, "percent_on_the_guest": 0}}, "+4": {"is_settled": false, "nearest_atoms_Å": {"O": [1.42, 1.45, 1.47, 2.71], "Hf": [2.2, 2.59, 2.78]}, "guest_off_its_site_Å": 1.41, "largest_move_of_a_host_atom_Å": 1.14, "the_cell's_moment_μB": 0, "highest_filled_orbital": {"eV": 0.86, "percent_on_the_guest": 26}, "lowest_empty_orbital": {"eV": 4.7, "percent_on_the_guest": 1}}, "+3": {"is_settled": false, "nearest_atoms_Å": {"O": [1.4, 1.4, 2.69], "Hf": [2.25, 2.36, 2.75]}, "guest_off_its_site_Å": 1.53, "largest_move_of_a_host_atom_Å": 0.35, "the_cell's_moment_μB": 1, "moment_on_the_guest_μB": 0.36, "highest_filled_orbital": {"eV": 1.52, "percent_on_the_guest": 36}, "lowest_empty_orbital": {"eV": 3.31, "percent_on_the_guest": 30}}, "+1": {"is_settled": false, "no_atom_moved_in_this_functional": true, "nearest_atoms_Å": {"O": [1.44, 2.56, 2.71], "Hf": [2.23, 2.23, 2.33, 2.51]}, "guest_off_its_site_Å": 0.45, "largest_move_of_a_host_atom_Å": 0.66, "the_cell's_moment_μB": 1, "moment_on_the_guest_μB": 0.36, "highest_filled_orbital": {"eV": 1.5, "percent_on_the_guest": 38}, "lowest_empty_orbital": {"eV": 3.34, "percent_on_the_guest": 31}}, "-1": {"is_settled": false, "no_atom_moved_in_this_functional": true, "nearest_atoms_Å": {"Hf": [2.12, 2.19, 2.2, 2.21], "O": [2.52, 2.54]}, "guest_off_its_site_Å": 0.09, "largest_move_of_a_host_atom_Å": 0.13, "the_cell's_moment_μB": 1, "moment_on_the_guest_μB": 0.36, "highest_filled_orbital": {"eV": 1.52, "percent_on_the_guest": 34}, "lowest_empty_orbital": {"eV": 2.8, "percent_on_the_guest": 31}}, "-2": {"is_settled": false, "no_atom_moved_in_this_functional": true, "nearest_atoms_Å": {"Hf": [2.07, 2.1, 2.12, 2.13], "O": [2.62, 2.63, 2.65]}, "guest_off_its_site_Å": 0.05, "largest_move_of_a_host_atom_Å": 0.12, "the_cell's_moment_μB": 0, "highest_filled_orbital": {"eV": 1.68, "percent_on_the_guest": 33}, "lowest_empty_orbital": {"eV": 5.02, "percent_on_the_guest": 0}}}}, "HSE06": {"moments_and_shares": "Hirshfeld's and Voronoi's, in our DFT code", "nearest_atoms_of_the_replaced_atom_Å": {"Hf": [2.11, 2.13, 2.23, 2.25], "O": [2.52, 2.54, 2.54]}, "by_charge": {"+6": {"is_settled": false, "nearest_atoms_Å": {"O": [1.37, 1.39, 1.39, 1.41, 2.65, 2.67], "Hf": [2.7]}, "guest_off_its_site_Å": 1.87, "largest_move_of_a_host_atom_Å": 1.05, "the_cell's_moment_μB": 0, "highest_filled_orbital": {"eV": -0.15, "percent_on_the_guest": 0}, "lowest_empty_orbital": {"eV": 5.84, "percent_on_the_guest": 0}}, "+4": {"is_settled": false, "nearest_atoms_Å": {"O": [1.41, 1.45, 1.45, 2.71], "Hf": [2.2, 2.59, 2.78]}, "guest_off_its_site_Å": 1.42, "largest_move_of_a_host_atom_Å": 1.14, "the_cell's_moment_μB": 0, "highest_filled_orbital": {"eV": 1.09, "percent_on_the_guest": 37}, "lowest_empty_orbital": {"eV": 5.88, "percent_on_the_guest": 1}}, "+3": {"is_settled": false, "nearest_atoms_Å": {"O": [1.39, 1.4, 2.67, 2.69], "Hf": [2.25, 2.36, 2.74]}, "guest_off_its_site_Å": 1.53, "largest_move_of_a_host_atom_Å": 0.34, "the_cell's_moment_μB": 1, "moment_on_the_guest_μB": 0.46, "highest_filled_orbital": {"eV": 1.77, "percent_on_the_guest": 45}, "lowest_empty_orbital": {"eV": 4.35, "percent_on_the_guest": 42}}, "+1": {"is_settled": false, "nearest_atoms_Å": {"O": [1.44, 2.55, 2.71], "Hf": [2.21, 2.23, 2.34, 2.51]}, "guest_off_its_site_Å": 0.45, "largest_move_of_a_host_atom_Å": 0.66, "the_cell's_moment_μB": 1, "moment_on_the_guest_μB": 0.51, "highest_filled_orbital": {"eV": 1.76, "percent_on_the_guest": 50}, "lowest_empty_orbital": {"eV": 4.41, "percent_on_the_guest": 46}}, "-1": {"is_settled": false, "nearest_atoms_Å": {"Hf": [2.13, 2.19, 2.19, 2.21], "O": [2.53, 2.54, 2.67]}, "guest_off_its_site_Å": 0.1, "largest_move_of_a_host_atom_Å": 0.14, "the_cell's_moment_μB": 1, "moment_on_the_guest_μB": 0.52, "highest_filled_orbital": {"eV": 1.83, "percent_on_the_guest": 53}, "lowest_empty_orbital": {"eV": 3.88, "percent_on_the_guest": 49}}, "-2": {"is_settled": false, "nearest_atoms_Å": {"Hf": [2.07, 2.09, 2.12, 2.12], "O": [2.63, 2.63, 2.65]}, "guest_off_its_site_Å": 0.05, "largest_move_of_a_host_atom_Å": 0.13, "the_cell's_moment_μB": 0, "highest_filled_orbital": {"eV": 1.86, "percent_on_the_guest": 51}, "lowest_empty_orbital": {"eV": 6.19, "percent_on_the_guest": 1}}}}, "DD-RSH-CAM": {"moments_and_shares": "Hirshfeld's and Voronoi's, in our DFT code", "nearest_atoms_of_the_replaced_atom_Å": {"Hf": [2.11, 2.13, 2.23, 2.27], "O": [2.52, 2.54, 2.54]}, "by_charge": {"+6": {"is_settled": false, "nearest_atoms_Å": {"O": [1.35, 1.37, 1.37, 1.39, 2.65, 2.67], "Hf": [2.69]}, "guest_off_its_site_Å": 1.87, "largest_move_of_a_host_atom_Å": 1.07, "the_cell's_moment_μB": 0, "highest_filled_orbital": {"eV": -0.15, "percent_on_the_guest": 0}, "lowest_empty_orbital": {"eV": 6.86, "percent_on_the_guest": 0}}, "+4": {"is_settled": false, "nearest_atoms_Å": {"O": [1.39, 1.43, 1.43, 2.72], "Hf": [2.2, 2.58, 2.77]}, "guest_off_its_site_Å": 1.43, "largest_move_of_a_host_atom_Å": 1.16, "the_cell's_moment_μB": 0, "highest_filled_orbital": {"eV": 1.41, "percent_on_the_guest": 39}, "lowest_empty_orbital": {"eV": 6.89, "percent_on_the_guest": 1}}, "+3": {"is_settled": false, "nearest_atoms_Å": {"O": [1.38, 1.4, 2.68, 2.71], "Hf": [2.25, 2.37, 2.73]}, "guest_off_its_site_Å": 1.55, "largest_move_of_a_host_atom_Å": 0.35, "the_cell's_moment_μB": 1, "moment_on_the_guest_μB": 0.47, "highest_filled_orbital": {"eV": 2.02, "percent_on_the_guest": 47}, "lowest_empty_orbital": {"eV": 5.5, "percent_on_the_guest": 41}}, "+1": {"is_settled": false, "nearest_atoms_Å": {"O": [1.43, 2.55, 2.73], "Hf": [2.22, 2.24, 2.35, 2.51]}, "guest_off_its_site_Å": 0.45, "largest_move_of_a_host_atom_Å": 0.66, "the_cell's_moment_μB": 1, "moment_on_the_guest_μB": 0.52, "highest_filled_orbital": {"eV": 1.99, "percent_on_the_guest": 52}, "lowest_empty_orbital": {"eV": 5.53, "percent_on_the_guest": 45}}, "-1": {"is_settled": false, "nearest_atoms_Å": {"Hf": [2.13, 2.2, 2.2, 2.22], "O": [2.53, 2.54, 2.68]}, "guest_off_its_site_Å": 0.11, "largest_move_of_a_host_atom_Å": 0.15, "the_cell's_moment_μB": 1, "moment_on_the_guest_μB": 0.53, "highest_filled_orbital": {"eV": 2.11, "percent_on_the_guest": 54}, "lowest_empty_orbital": {"eV": 4.94, "percent_on_the_guest": 49}}, "-2": {"is_settled": false, "nearest_atoms_Å": {"Hf": [2.08, 2.1, 2.13, 2.13], "O": [2.63, 2.63, 2.66]}, "guest_off_its_site_Å": 0.06, "largest_move_of_a_host_atom_Å": 0.13, "the_cell's_moment_μB": 0, "highest_filled_orbital": {"eV": 2.25, "percent_on_the_guest": 53}, "lowest_empty_orbital": {"eV": 7.23, "percent_on_the_guest": 1}}}}}, "structure": {"host": {"relaxed_in": "r²SCAN", "relaxed_by": "our DFT code", "cell": {"a": 5.246, "b": 5.03, "c": 5.059}, "sites": [["Hf", "4a", 0.0325, 0.2329, 0], ["O", "4a", 0.1329, 0.4299, 0.3604], ["O", "4a", 0.2322, 0.9611, 0.75]], "starting_structure": "a calculated one from the Materials Project"}, "defect_in_r²SCAN": {"supercell_vectors_Å": [[10.492, 0.0, 0.0], [5.246, -10.06, 0.0], [5.246, 0.0, -10.118]], "the_16_nearest_atoms_from_the_guest_by_charge_Å": {"+6, not settled": [["O", -0.66, -0.82, 0.89], ["O", -0.85, 0.78, -0.78], ["O", 0.79, 0.89, 0.74], ["O", 0.78, -0.83, -0.85], ["O", 1.7, 1.35, -1.54], ["O", -1.75, -1.69, -1.11], ["Hf", 0.37, -0.16, 2.66], ["Hf", 0.14, 2.71, -0.17], ["O", 2.02, -1.0, 1.61], ["Hf", -0.07, -2.77, -0.39], ["Hf", 2.79, 0.03, -0.22], ["Hf", -2.84, -0.17, -0.31], ["Hf", 0.47, 0.06, -2.88], ["O", -1.05, 1.17, 3.36], ["O", -0.76, 3.3, 1.52], ["O", -3.27, -1.09, 1.43]], "+4, not settled": [["O", 0.34, 0.9, 1.05], ["O", -1.27, -0.66, 0.22], ["O", 0.97, -1.09, 0.09], ["Hf", -1.03, 0.29, -1.92], ["Hf", 2.38, 0.27, 0.98], ["O", -2.11, 1.64, -0.45], ["Hf", -0.64, -2.55, 0.91], ["O", -0.05, -1.4, -2.47], ["O", -0.05, -1.45, 2.66], ["Hf", -0.8, 2.85, 1.02], ["O", 0.62, 1.31, -2.83], ["O", -1.96, 1.56, 2.15], ["Hf", -3.23, 0.32, 0.85], ["Hf", 1.69, -2.38, -1.76], ["O", 3.02, 1.63, -0.44], ["Hf", -1.01, 0.16, 3.43]], "+3, not settled": [["O", -1.29, -0.5, 0.24], ["O", 0.89, -1.07, 0.13], ["Hf", -1.2, 0.47, -1.84], ["Hf", 2.03, 0.51, 1.1], ["O", -0.21, -1.23, -2.37], ["O", 0.52, 1.55, 2.14], ["Hf", -0.8, -2.42, 1.03], ["O", -2.23, 1.78, -0.37], ["O", -0.19, -1.21, 2.68], ["O", 0.46, 1.48, -2.75], ["Hf", 1.55, -2.25, -1.69], ["Hf", -0.85, 2.97, 1.1], ["O", 2.81, 1.8, -0.34], ["O", 2.41, -0.54, -2.34], ["O", -2.13, 1.8, 2.22], ["O", 0.3, -3.54, -0.34]], "+1, not settled": [["O", 0.09, 0.01, 1.44], ["Hf", 1.81, -1.05, 0.77], ["Hf", -1.27, 1.61, 0.89], ["Hf", -1.41, -0.88, -1.64], ["Hf", 1.23, 1.49, -1.6], ["O", 0.64, 2.47, 0.14], ["O", -1.93, -1.9, 0.13], ["O", 2.7, 0.46, -0.45], ["O", -2.7, 0.49, -0.42], ["O", 0.76, -2.69, 0.16], ["O", 0.2, 0.1, -2.81], ["O", -2.47, 0.41, 2.13], ["O", -0.5, 2.48, -2.42], ["O", 2.8, 0.45, 2.1], ["O", -0.51, -2.57, -2.4], ["O", -0.51, 2.38, 2.69]], "-1, not settled": [["Hf", -1.44, -0.9, -1.28], ["Hf", -1.08, 1.45, 1.23], ["Hf", 1.59, -0.9, 1.23], ["Hf", 1.18, 1.43, -1.19], ["O", 0.16, 0.06, 2.52], ["O", 0.16, 0.09, -2.53], ["O", 0.65, 2.53, 0.53], ["O", 2.68, 0.5, -0.01], ["O", -2.71, 0.45, -0.01], ["O", -1.98, -1.94, 0.55], ["O", 0.72, -2.68, 0.62], ["O", -0.53, 2.48, -2.03], ["O", -0.55, -2.61, -1.97], ["O", 2.08, -1.91, -1.99], ["O", -2.46, 0.45, 2.52], ["O", -2.47, 0.48, -2.55]], "-2, not settled": [["Hf", -1.38, -0.91, -1.25], ["Hf", -1.04, 1.34, 1.23], ["Hf", 1.14, 1.3, -1.22], ["Hf", 1.51, -0.9, 1.21], ["O", 0.18, 0.03, 2.61], ["O", 0.64, 2.5, 0.5], ["O", 0.15, 0.04, -2.64], ["O", 2.68, 0.47, -0.02], ["O", -2.71, 0.38, -0.01], ["O", 0.7, -2.72, 0.59], ["O", -2.0, -2.02, 0.53], ["O", -0.52, 2.43, -2.08], ["O", -0.54, -2.65, -1.99], ["O", 2.08, -1.97, -2.03], ["O", -2.46, 0.38, 2.51], ["O", -2.46, 0.44, -2.55]]}}}, "notes": {"on all the methods": ["Charges from +6 to −2 were calculated, in a supercell of 96 atoms whose images lie 10.5 Å apart. There, at one mean-value k-point, away from Γ, VASP relaxed 263 defect structures with PBEsol, and then, with r²SCAN, the best at each charge that the defect held. A relaxation stops, often at its first step in the second functional, once it is predicted to gain under 4 meV more in the first or 8 meV in the second (16 after its first step), and that gain is counted. One that runs out of steps may have up to 50 meV left. The size correction (after Kumagai and Oba) uses a static permittivity of 19 to 24 by axis. Of the structures in PBEsol, 100 began from random distortions on the reported site, at charges of +6, +5, +4, +3, +2, +1, 0, −1 and −2, and three of these came to no usable end. Where PBEsol left other forms near the best there, the lowest few were relaxed in r²SCAN too. Last, 17 in PBEsol began from the best structure of a nearby charge. That stage, with its finds carried to nearby charges, lowered the first supercell's own state by 0.36 eV at +3. Each of two sites of O had its own search through the charges. The numbers here are for the site O2, on which the defect costs least in r²SCAN, to within 0.05 eV, at a charge of +1.", "At a charge of +6 the correction for the cell's size is 3.0 eV. It takes the charge as a point, and hasn't been tested here at so high a charge, so what rests on that state is less sure than usual.", "The levels on the other site are only for information, and are from r²SCAN's energies in the first supercell, counted from HSE06's valence-band top.", "Only the nearest neighbours are listed, so longer bonds may be left out.", "An element's sites are numbered in the order in which the structure lists them.", "Every value leaves out spin–orbit coupling, which in r²SCAN narrows the host's gap by 0.05 eV (1%).", "The host was relaxed with its symmetry kept. On a coarser k-mesh that both codes took, VASP's gap with the supercell's PAW files differs from our DFT code's in HSE06 by −0.092 eV (−1.5%), and in DD-RSH-CAM by −0.169 eV (−2.4%). The conduction-band bottom is set by our DFT code's gap, so depths below it from VASP's cells would change by as much against VASP's own.", "DD-RSH-CAM's share of exact exchange comes from the electronic permittivity in r²SCAN, and wasn't made self-consistent. Fitted to the screening in the random-phase approximation on r²SCAN's bands, its inverse range is 1.53 Å⁻¹.", "The search can still miss a lower structure. In 91 settled defects of a random sample, twelve further random starting structures at each charge that they held lowered the least energy at some Fermi level by over 0.1 eV in 11, in r²SCAN's first supercell. The median of those falls was 0.4 eV (17% of the gap), and the largest 1.9 eV. Counting unstable charges too, 27 of 424 states fell by over 0.1 eV. This record's values include no such further random structures.", "At a charge of +3, the stage with random starts replaced the search's earlier state, for a gain of under 0.5 eV. That earlier state didn't go on to any larger supercell or hybrid, where it could be the lower. ", "To scale any error here, 0.1 eV is 1.6% of this crystal's gap in HSE06. The tests and other runs of ours that the methods' notes cite mostly used earlier builds of the programs."], "on r²SCAN": ["Aligned by the mean electrostatic potential, HSE06's valence-band top lies 0.73 eV below r²SCAN's, and its conduction-band bottom 0.46 eV above r²SCAN's, whose gap is 4.90 eV with the supercell's settings. Unless it is said below, a deep level stays put while those edges move, so its depth changes by that edge's shift.", "With r²SCAN, VASP also relaxed the states that are stable or nearly so in a larger supercell, of 192 atoms whose images lie 14.3 Å apart, and corrected them likewise. That changed their energies by +0.13 eV at +6, +0.30 eV at +5, +0.13 eV at +4, +0.04 eV at +3, +0.08 eV at +2, +0.04 eV at +1, −0.02 eV at 0, −0.02 eV at −1, −0.03 eV at −1 with the hole trapped and −0.01 eV at −2. The results include those changes, while the structures and the relaxation that follows a capture are the first cell's. Any other charge takes the change of the nearest one that was repeated without a trapped carrier. Counting from the valence-band top, the first cell alone gave (+6/+4) at 2.04 eV; (+4/+3) at 2.70 eV; (+3/+1) at 2.74 eV; (+1/−1) at 2.95 eV; (−1/−2) at 3.08 eV. Not all of that is settled.", "The level (+6/+4) takes more than one electron at once (negative U), and there the charge +5 lies 0.60 eV higher.", "At a charge of −2, it has 4 Hf at 2.07 to 2.13 Å and 3 O at 2.62 to 2.65 Å, where O had 4 Hf at 2.12 to 2.24 Å and 3 O at 2.53 Å. At a charge of +1, with one unpaired electron and 50% of the atoms' spin on one C, it has 2 O at 1.44 to 2.56 Å and 2 Hf at 2.23 Å, where O had 4 Hf at 2.12 to 2.24 Å and 3 O at 2.53 Å (of which 2 Hf are now 2.33 to 2.51 Å away and 1 O is now 2.82 Å away), and lies 0.4 Å off the site. At a charge of +3, with one unpaired electron and 48% of the atoms' spin on one C, it has 3 O at 1.40 to 2.69 Å and 2 Hf at 2.25 to 2.36 Å, where O had 4 Hf at 2.12 to 2.24 Å and 3 O at 2.53 Å (of which 2 Hf are now 3.28 to 3.72 Å away and 2 O are now 3.15 to 3.77 Å away), and lies 1.5 Å off the site. At a charge of +4, it has 3 O at 1.42 to 1.47 Å and 1 Hf at 2.20 Å, where O had 4 Hf at 2.12 to 2.24 Å and 3 O at 2.53 Å (of which 3 Hf are now 2.59 to 3.68 Å away and 2 O are now 3.18 to 3.64 Å away), and lies 1.4 Å off the site, and one O atom has moved 1.1 Å towards the defect's site.", "At a charge of +2 it or the atoms near it can rearrange, but the best such structure that was found misses being stable by 0.17 eV where it comes nearest: it has 2 O at 1.47 to 1.50 Å and 2 Hf at 2.26 to 2.29 Å, where O had 4 Hf at 2.12 to 2.24 Å and 3 O at 2.53 Å (of which 2 Hf are now 2.33 to 3.35 Å away and 2 O are now 3.02 to 3.23 Å away), and lies 1.0 Å off the site.", "Of that relaxation, 0.32 eV is the correction for the cell's size, mostly for the ions' polarisation beyond it. The motion and its forces are only those within the cell. By the forces that set off that motion, the phonons' mean energy is 52 meV, and so the Huang–Rhys factor is 18. That makes the band 0.52 eV wide at half its height in the cold, and 0.59 eV at 300 K. The two states' parabolas cross 1.2 eV up, which is the classical barrier to capture without light. Any error in HSE06's gap passes into these energies. Stiff modes rule the phonons' mean energy, so the Huang–Rhys factor is a lower bound. The hole is taken from its band's edge, though by this method it first traps itself in this crystal, by 0.57 eV, which would lower the zero-phonon line by as much. In our tests of an earlier version of this method in GaN, emission peaks were 0.15 to 0.9 eV too low, or 4 to 26% of its gap.", "The closed shell at a charge of +2 came out unstable beside a stable open one, from whose structure it may not have been started. So a lower form or spin of it may have been missed, and its energy and levels aren't settled. The closed shell at a charge of 0 came out unstable beside a stable open one, from whose structure it may not have been started. So a lower form or spin of it may have been missed, and its energy and levels aren't settled. That charge may be the lowest in mid-gap, so the energy there isn't settled.", "These numbers aren't settled, and are only for information. The charges that came out stable are +6, +4, +3, +1, −1 and −2. With the Fermi level at the valence-band top, the formation energy came out at −0.86 eV at a charge of +2 and 4.90 eV at 0. Counted from the valence-band top, the runs put the level (+3/+1) at 2.74 eV and the level (+1/−1) at 2.92 eV. In mid-gap the formation energy came out at 4.50 eV.", "O₂ is taken as no richer than at 1000 K and 1 bar, and all else is at 0 K. With the Fermi level less than 1.74 eV above the valence-band top, or less than 0.77 eV below the conduction-band bottom, its energy is below zero, so it would form until it had pushed the Fermi level back.", "The size correction reaches 3.0 eV in the first supercell, so the energy at a charge of +6 and +5 is less sure. Its structure at a charge of +6 and 0 isn't described here, and may differ by bonds that are broken or made. HSE06 often makes so wide a gap too narrow, by a few tenths of an eV or, in the widest, by over 2 eV, so levels may lie further from one edge or both than is given, and one just inside the true gap may be missed. The edges' error also passes into the formation energies of charged states, and of those with a shallow or localised carrier.", "The chemical potentials rest on energies at 0 K in r²SCAN, by our DFT code, of the elements, the host and any competing phases, each relaxed within its symmetry and searched for lower magnetic states in small cells. Those phases were picked from lists of known and predicted crystals by earlier calculations and learned potentials' estimates, so one may have been missed. Unmeasured cells that seem to be only the host with a little of the guest weren't counted."], "on HSE06": ["Our DFT code then relaxed the perfect cell and ten of the defect's structures in HSE06, on the same lattice. The perfect cell's atoms moved by up to 0.01 Å, which gained 0.01 eV, and the defect's structures were given the same moves beforehand. The valence-band top and the gap of 6.09 eV are HSE06's by our DFT code for the crystal's own cell, whose atoms were relaxed likewise, but on a k-mesh and with its symmetry kept. That widened the gap by 0.01 eV.", "The study in r²SCAN has these doubts. The closed shell at a charge of +2 came out unstable beside a stable open one, from whose structure it may not have been started. So a lower form or spin of it may have been missed, and its energy and levels aren't settled. The closed shell at a charge of 0 came out unstable beside a stable open one, from whose structure it may not have been started. So a lower form or spin of it may have been missed, and its energy and levels aren't settled. That charge may be the lowest in mid-gap, so the energy there isn't settled. The hybrid started only from its structures, so a level beside a charge of +2 and 0 isn't settled here either.", "At each structure's end our DFT code searched for a lower electronic state, with the net spin free. The atoms were held in that search, so it can miss a state that is lower only once they have moved. For the states that count it found none more than 0.03 eV lower.", "With r²SCAN, VASP also relaxed the states that are stable or nearly so in a larger supercell, of 192 atoms whose images lie 14.3 Å apart, and corrected them likewise. That changed their energies by +0.13 eV at +6, +0.30 eV at +5, +0.13 eV at +4, +0.04 eV at +3, +0.08 eV at +2, +0.04 eV at +1, −0.02 eV at 0, −0.02 eV at −1 and −0.01 eV at −2. HSE06 wasn't run in that cell, and its energies at those charges are given the same changes. Any other charge takes the change of the nearest one that was repeated without a trapped carrier. Where its own hole is spread and not trapped, that state takes the change of the one without it.", "As the Fermi level rises through the gap, the defect's charge seems to go from +6 to +4, then +3, then +1, then −1, then −2. (+6/+4) lies 2.29 eV above the valence-band top and 3.81 eV below the conduction-band bottom. It takes more than one electron at once (negative U), and there the charge +5 lies 0.75 eV higher. (+4/+3) lies 2.90 eV above the valence-band top and 3.19 eV below the conduction-band bottom. (+3/+1) isn't settled, and came out 2.92 eV above the valence-band top and 3.18 eV below the conduction-band bottom. It takes more than one electron at once, but there the charge +2 lies 0.03 eV higher, so near that a negative U isn't shown. (+1/−1) isn't settled, and came out 3.06 eV above the valence-band top and 3.03 eV below the conduction-band bottom. It takes more than one electron at once (negative U), and there the charge 0 lies 0.18 eV higher. (−1/−2) lies 3.10 eV above the valence-band top and 3.00 eV below the conduction-band bottom.", "Not all of that study's levels are settled.", "At a charge of −2, it has 4 Hf at 2.07 to 2.12 Å and 3 O at 2.63 to 2.65 Å, where O had 4 Hf at 2.12 to 2.24 Å and 3 O at 2.53 Å. At a charge of +1, with one unpaired electron and 51% of the atoms' spin on one C, it has 2 O at 1.44 to 2.55 Å and 2 Hf at 2.22 Å, where O had 4 Hf at 2.12 to 2.24 Å and 3 O at 2.53 Å (of which 2 Hf are now 2.34 to 2.51 Å away and 1 O is now 2.82 Å away), and lies 0.5 Å off the site. At a charge of +3, with one unpaired electron and 46% of the atoms' spin on one C, it has 3 O at 1.39 to 2.69 Å and 2 Hf at 2.25 to 2.36 Å, where O had 4 Hf at 2.12 to 2.24 Å and 3 O at 2.53 Å (of which 2 Hf are now 3.27 to 3.72 Å away and 2 O are now 3.16 to 3.76 Å away), and lies 1.5 Å off the site. At a charge of +4, it has 3 O at 1.41 to 1.45 Å and 1 Hf at 2.20 Å, where O had 4 Hf at 2.12 to 2.24 Å and 3 O at 2.53 Å (of which 3 Hf are now 2.59 to 3.69 Å away and 2 O are now 3.19 to 3.63 Å away), and lies 1.4 Å off the site, and one O atom has moved 1.1 Å towards the defect's site.", "At a charge of +2 it can rearrange, but the best such structure that was found misses being stable by 0.03 eV where it comes nearest: it has 2 O at 1.46 to 1.50 Å and 2 Hf at 2.26 to 2.29 Å, where O had 4 Hf at 2.12 to 2.24 Å and 3 O at 2.53 Å (of which 2 Hf are now 2.34 to 3.35 Å away and 2 O are now 3.02 to 3.24 Å away), and lies 1.1 Å off the site.", "The defect's own relaxation in HSE06 gained 0.04 eV at +6, 0.04 eV at +5, 0.03 eV at +4, 0.02 eV at +3, 0.02 eV at +2, 0.01 eV at +1, 0.01 eV at 0, 0.01 eV at −1 and 0.00 eV at −2.", "At a charge of −2 the defect can capture a hole from the valence-band top, which frees 3.10 eV. Of that relaxation, 0.32 eV is the correction for the cell's size, mostly for the ions' polarisation beyond it. The motion and its forces are only those within the cell. By the forces that set off that motion, the phonons' mean energy is 56 meV, and so the Huang–Rhys factor is 20. That makes the band 0.59 eV wide at half its height in the cold, and 0.66 eV at 300 K. The two states' parabolas cross 0.86 eV up, which is the classical barrier to capture without light. Any error in HSE06's gap passes into these energies. Stiff modes rule the phonons' mean energy, so the Huang–Rhys factor is a lower bound. This hybrid's light, as it's calculated here, wasn't checked against measurement.", "HSE06 often makes so wide a gap too narrow, by a few tenths of an eV or, in the widest, by over 2 eV, so levels may lie further from one edge or both than is given, and one just inside the true gap may be missed."], "on DD-RSH-CAM": ["Our DFT code then relaxed the perfect cell and ten of the defect's structures in DD-RSH-CAM, on the same lattice. The perfect cell's atoms moved by up to 0.01 Å, which gained 0.03 eV, and the defect's structures were given the same moves beforehand. The valence-band top and the gap of 7.12 eV are DD-RSH-CAM's by our DFT code for the crystal's own cell, whose atoms were relaxed likewise, but on a k-mesh and with its symmetry kept. That widened the gap by 0.03 eV. DD-RSH-CAM's share of exact exchange falls from 100% at short range to 21% at long range, which is the inverse of the crystal's electronic permittivity, and is half way between at 0.3 Å. Where a band edge is made of d levels whose shell isn't full, DD-RSH-CAM's gap can be far too wide: by 1 to 3 eV in the monoxides from MnO to NiO (Liu et al., 2020, J. Phys.: Condens. Matter 32, 015502). In our tests it is 0.7 eV too wide in TiO₂, whose shell is empty, and in LiCoO₂, whose cobalt has no moment, it is 6.5 eV where HSE06 gives 4.2.", "The study in r²SCAN has these doubts. The closed shell at a charge of +2 came out unstable beside a stable open one, from whose structure it may not have been started. So a lower form or spin of it may have been missed, and its energy and levels aren't settled. The closed shell at a charge of 0 came out unstable beside a stable open one, from whose structure it may not have been started. So a lower form or spin of it may have been missed, and its energy and levels aren't settled. That charge may be the lowest in mid-gap, so the energy there isn't settled. The hybrid started only from its structures, so a level beside a charge of +2 and 0 isn't settled here either.", "At each structure's end our DFT code searched for a lower electronic state, with the net spin free. The atoms were held in that search, so it can miss a state that is lower only once they have moved. For the states that count it found none more than 0.03 eV lower.", "With r²SCAN, VASP also relaxed the states that are stable or nearly so in a larger supercell, of 192 atoms whose images lie 14.3 Å apart, and corrected them likewise. That changed their energies by +0.13 eV at +6, +0.30 eV at +5, +0.13 eV at +4, +0.04 eV at +3, +0.08 eV at +2, +0.04 eV at +1, −0.02 eV at 0, −0.02 eV at −1 and −0.01 eV at −2. DD-RSH-CAM wasn't run in that cell, and its energies at those charges are given the same changes. Any other charge takes the change of the nearest one that was repeated without a trapped carrier. Where its own hole is spread and not trapped, that state takes the change of the one without it.", "It takes more than one electron at once (negative U), and there the charge +5 lies 0.78 eV higher. (+4/+3) lies 3.60 eV above the valence-band top and 3.52 eV below the conduction-band bottom. (+3/+1) isn't settled, and came out 3.65 eV above the valence-band top and 3.48 eV below the conduction-band bottom. It takes more than one electron at once (negative U), and there the charge +2 lies 0.15 eV higher. (+1/−1) isn't settled, and came out 3.75 eV above the valence-band top and 3.37 eV below the conduction-band bottom. It takes more than one electron at once (negative U), and there the charge 0 lies 0.24 eV higher. (−1/−2) lies 3.80 eV above the valence-band top and 3.32 eV below the conduction-band bottom.", "That puts (+6/+4) 4.05 eV, (+4/+3) 3.47 eV, (+3/+1) 3.34 eV, (+1/−1) 3.17 eV and (−1/−2) 2.99 eV below HSE06's conduction-band bottom. Not all of that study's levels are settled.", "At a charge of −2, it has 4 Hf at 2.08 to 2.13 Å and 3 O at 2.63 to 2.66 Å, where O had 4 Hf at 2.12 to 2.25 Å and 3 O at 2.53 Å. At a charge of −1, with one unpaired electron and 53% of the atoms' spin on one C, it has 4 Hf at 2.13 to 2.22 Å and 3 O at 2.53 to 2.68 Å, where O had 4 Hf at 2.12 to 2.25 Å and 3 O at 2.53 Å. At a charge of +1, with one unpaired electron and 52% of the atoms' spin on one C, it has 2 O at 1.43 to 2.55 Å and 2 Hf at 2.23 Å, where O had 4 Hf at 2.12 to 2.25 Å and 3 O at 2.53 Å (of which 2 Hf are now 2.35 to 2.51 Å away and 1 O is now 2.82 Å away), and lies 0.5 Å off the site. At a charge of +3, with one unpaired electron and 47% of the atoms' spin on one C, it has 3 O at 1.38 to 2.71 Å and 2 Hf at 2.25 to 2.37 Å, where O had 4 Hf at 2.12 to 2.25 Å and 3 O at 2.53 Å (of which 2 Hf are now 3.28 to 3.73 Å away and 2 O are now 3.17 to 3.77 Å away), and lies 1.6 Å off the site. At a charge of +4, it has 3 O at 1.39 to 1.43 Å and 1 Hf at 2.20 Å, where O had 4 Hf at 2.12 to 2.25 Å and 3 O at 2.53 Å (of which 3 Hf are now 2.58 to 3.70 Å away and 2 O are now 3.20 to 3.64 Å away), and lies 1.4 Å off the site, and one O atom has moved 1.2 Å towards the defect's site.", "At a charge of +2 it can rearrange, but the best such structure that was found misses being stable by 0.15 eV where it comes nearest: it has 2 O at 1.45 to 1.50 Å and 2 Hf at 2.26 to 2.30 Å, where O had 4 Hf at 2.12 to 2.25 Å and 3 O at 2.53 Å (of which 2 Hf are now 2.34 to 3.35 Å away and 2 O are now 3.02 to 3.24 Å away), and lies 1.1 Å off the site.", "The defect's own relaxation in DD-RSH-CAM gained 0.09 eV at +6, 0.08 eV at +5, 0.06 eV at +4, 0.04 eV at +3, 0.03 eV at +2, 0.02 eV at +1, 0.01 eV at 0, 0.02 eV at −1 and 0.01 eV at −2.", "At a charge of +3 the defect can capture a hole from the valence-band top, which frees 3.60 eV. The atoms then move, by 9.2 amu^½ Å in mass-weighted distance, and give 2.12 eV to phonons, so the emission peaks at 1.49 eV. Of that relaxation, 0.53 eV is the correction for the cell's size, mostly for the ions' polarisation beyond it. The motion and its forces are only those within the cell. Any error in DD-RSH-CAM's gap passes into these energies. So this capture's relaxation probably includes a step from one well to another, which one pair of parabolas doesn't describe, and no phonon energy, Huang–Rhys factor, barrier or width is given. This hybrid's light, as it's calculated here, wasn't checked against measurement."]}, "run_times": ["HSE06 single point, with a search for lower states, in our DFT code (96 atoms): 19 s on one H200.", "HSE06 relaxation, with a search for lower states, in our DFT code (96 atoms): 15 s on one H200.", "HSE06 band edges of the host in our DFT code (12 atoms): 23 s on 16 vCPUs (AMD EPYC).", "HSE06 relaxation of the host's own cell in our DFT code (12 atoms): 108 s on 8 vCPUs (Intel Xeon).", "HSE06 band edges of the host in our DFT code (12 atoms): 85 s on 8 vCPUs (Intel Xeon).", "HSE06 relaxation, with a search for lower states, in our DFT code, 10 runs (96 atoms): 1,035 to 4,437 s each on 8 vCPUs (AMD EPYC, Intel Xeon).", "DD-RSH-CAM single point, with a search for lower states, in our DFT code (96 atoms): 39 s on one H200.", "DD-RSH-CAM relaxation, with a search for lower states, in our DFT code (96 atoms): 25 s on one H200.", "DD-RSH-CAM band edges of the host in our DFT code (12 atoms): 36 s on 16 vCPUs (AMD EPYC).", "DD-RSH-CAM relaxation of the host's own cell in our DFT code (12 atoms): 129 s on 8 vCPUs (AMD EPYC).", "DD-RSH-CAM band edges of the host in our DFT code (12 atoms): 186 s on 8 vCPUs (Intel Xeon).", "DD-RSH-CAM relaxation, with a search for lower states, in our DFT code, 10 runs (96 atoms): 1,940 to 12,262 s each on 8 vCPUs (AMD EPYC, Intel Xeon).", "HSE06 single point, with a search for lower states, in our DFT code (96 atoms): 3,146 s on 8 vCPUs (Intel Xeon).", "DD-RSH-CAM single point, with a search for lower states, in our DFT code (96 atoms): 1,092 s on 8 vCPUs (Intel Xeon).", "HSE06 single point of a reference in our DFT code, 2 runs (2 to 4 atoms): 10 to 24 s each on 8 vCPUs (AMD EPYC).", "r²SCAN single point, with a search for lower states, in our DFT code, 7 runs (96 atoms): 78 to 453 s each on 8 vCPUs (AMD EPYC, Intel Xeon).", "r²SCAN single point of a reference in our DFT code, 2 runs (2 to 4 atoms): 4 to 9 s each on 8 vCPUs (AMD EPYC).", "G₀W₀ of the host in our DFT code (12 atoms): 14 s on 16 vCPUs (AMD EPYC).", "G₀W₀ of a doped supercell in our DFT code, 5 runs (96 atoms): 131 to 327 s each on 16 vCPUs (AMD EPYC, Intel Xeon)."]}